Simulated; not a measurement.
{"formula": "SiSe2", "space_group": "Ibam", "property": "relaxed structure and ground state", "method": {"name": "PBE", "program": "VASP 6.6.1", "in_general": "The crystal is relaxed with density functional theory in VASP, a plane-wave PAW code, using PBE, a GGA functional, with spin. DFT starts from a learned potential's guess (PET-MAD or PET-OMat) where that lies near the starting structure, and from the starting structure too where the guess goes far. A few collinear magnetic orders are tried wherever a moment survives, and the relaxation keeps the starting symmetry unless such an order lowers it. All this is at 0 K, for perfectly ordered crystals, without zero-point energy, spin–orbit coupling, a Hubbard U or long-range dispersion forces. VASP gives the energies, forces and stresses, and our own optimiser moves the atoms and the cell, with the stress corrected for the finite cutoff."}, "caution": "Some of these results are doubtful; see the notes after them.", "values": {"volume_Å3_per_atom": 36.95, "density_g_per_cm3": 2.79, "formation_energy_eV_per_atom": -0.456, "band_gap_eV": 2.21, "least_direct_gap_eV": 2.37, "magnetic_order": "none"}, "structure": {"cell": {"a": 6.645, "b": 11.245, "c": 5.934}, "sites": [["Si", "4a", 0, 0, 0.25], ["Se", "8j", 0.1886, 0.1101, 0]], "relaxed_in": "PBE", "starting_structure": "a measured one from the Crystallography Open Database", "before_relaxation": {"space_group": "Ibam", "cell": {"a": 5.998, "b": 9.669, "c": 5.851}, "sites": [["Si", "4a", 0, 0, 0.25], ["Se", "8j", 0.2116, 0.1234, 0]]}}, "measured": ["Measured at an unlisted temperature: a = 5.998 Å, b = 9.669 Å and c = 5.851 Å (Peters and Krebs, Acta Crystallographica B 38, 1270, 1982; COD 2107125). The relaxed volume is 30.7% larger. In the measured cell, the relaxed fractional coordinates put every atom within 0.19 Å of its measured place."], "notes_on_the_results": {"notes": ["Relaxed SiSe₂: space group Ibam, 6 atoms in the primitive cell, 36.95 Å³ per atom, 2.79 g/cm³", "Neighbours: Si has 4 Se at 2.30 Å [SiSe₄ tetrahedron, angles 100 to 115°]. Se has 2 Si at 2.30 Å (80° apart). The shortest Si–Si distance is 2.97 Å.", "The strongest bonds, judged by their lengths, form chains, and the shortest contact between those is Se–Se at 4.40 Å.", "Formation energy: −0.456 eV per atom, from Si (space group Fd-3m) and trigonal Se (space group P3_121).", "Magnetism: no moments survive from a start with parallel spins.", "Band gap (PBE): 2.21 eV, indirect, from a point near k = (0.57, 0, 0) to a point near k = (0, 1, 0.25). The least direct gap is 2.37 eV, at the zone-boundary point k = (0, 1, 0). Here k is in the reciprocal axes of the conventional cell."], "on_the_method": {"caveats": ["Its layers, chains or molecules are all but unbound in this functional, so its volume probably depends on where the relaxation stopped."]}}, "run_times": {"this_calculation": ["VASP, PBE single point (6 atoms, 3×3×3 k-mesh, spin-polarised, light settings): 17 s on 16 vCPUs (AMD EPYC).", "The learned potential PET-OMat, finite-difference Hessian to precondition DFT's relaxation, 3 runs (6 atoms): 8 to 10 s each on 4 vCPUs (AMD EPYC), summing to 26 s.", "VASP, PBE relaxation, 3 runs (6 atoms): from 35 s (3×3×3 k-mesh, 3 steps) to 78 s (3×3×3 k-mesh, 7 steps) on 16 vCPUs, summing to 2.7 min.", "VASP, PBE single point with band energies (6 atoms, 48 k-points, bands at 120 k-points): 34 s on 16 vCPUs (Intel Xeon).", "Together these used 58 vCPU-minutes."]}}